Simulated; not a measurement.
{"formula": "NaSn2Cl5", "space_group": "Pnnm", "property": "orbital make-up of the electronic states", "method": {"name": "r²SCAN+rVV10, with Löwdin's projections of the states", "program": "our DFT code", "known_error": "In our tests on 61 crystals, our DFT code and VASP agreed within 0.05 eV on a centre and 1 point on a share nine times in ten, but another choice of orbitals often changes a share by 10 to 60% of itself, and typically moves a centre by 0.1 eV, or by 0.3 for an early metal's d and 0.7 for a metal's p."}, "notes": ["Our DFT code projects the states on free atoms' orbitals, made orthogonal by Löwdin's method, and our own script averages over energy, so counts and shares are approximate.", "A shell's centre is the mean energy of the middle 80% of its filled states, over all its element's atoms, and its marks are the means around their 10% and 90% points. Its count includes its share of the bonds, so a formally empty shell has one too.", "Energies are from the valence-band top, and states are counted down to −17 eV. A shell may have gaps between its marks, so its centre is a mean and needn't be a level. Weight in a distant band can pull a mark far out, and the centre too.", "The shares of the highest filled and the lowest empty state are means over any states that are degenerate with them. Those within 0.3 eV can differ, since a flatter band nearby can outweigh that state.", "The rest of the states lies in shells that aren't named, such as most elements' outer s, or in no orbital, as between the atoms. Most metals' empty p shells aren't projected on, so their neighbours' counts and shares take in part of that weight.", "These states are calculated without spin–orbit coupling, which would split Sn 5p.", "The remaining notes are on the crystal's structure and ground state.", "The gap of a halide in r²SCAN+rVV10 is typically 25 to 35% too narrow, by our tests."], "caution": "The crystal's structure or ground state is in some doubt; see the notes after the results.", "structure": {"cell": {"a": 8.155, "b": 11.834, "c": 8.649}, "sites": [["Na", "4e", 0, 0, 0.2484], ["Sn", "4g", 0.0387, 0.3262, 0], ["Sn", "4g", 0.4598, 0.8289, 0], ["Cl", "4f", 0, 0.5, 0.2955], ["Cl", "4g", 0.1625, 0.8996, 0], ["Cl", "4g", 0.3099, 0.439, 0], ["Cl", "8h", 0.1726, 0.2067, 0.2187]], "relaxed_in": "r²SCAN+rVV10", "starting_structure": "a calculated one from the Materials Project"}, "values": {"filled_shells": {"Sn 5s": {"electrons_per_atom": 1.9, "centre_eV": -4.36, "lower_mark_eV": -7.7, "upper_mark_eV": -0.3}, "Sn 5p": {"electrons_per_atom": 1.4, "centre_eV": null, "lower_mark_eV": null, "upper_mark_eV": -0.8}, "Cl 3p": {"electrons_per_atom": 5.5, "centre_eV": -2.35, "lower_mark_eV": -4.3, "upper_mark_eV": -1.1}}, "shares_within_0.3_eV_of_the_valence_band_top_percent": {"Cl 3p": 57, "Sn 5s": 32, "Sn 5p": 10, "the rest": 1}, "shares_within_0.3_eV_of_the_conduction_band_bottom_percent": {"Sn 5p": 72, "Cl 3p": 12, "Sn 5s": 3, "the rest": 14}, "shares_of_the_highest_filled_state_percent": {"Cl 3p": 55, "Sn 5s": 37, "Sn 5p": 7, "the rest": 1}, "shares_of_the_lowest_empty_state_percent": {"Sn 5p": 71, "Cl 3p": 11, "Sn 5s": 5, "the rest": 13}}, "ground_state": {"method": "r²SCAN+rVV10", "program": "our DFT code", "energy_above_hull_meV_per_atom": 0, "magnetic_order": "none"}, "notes_on_the_results": {"notes": ["Part of Sn 5p lies far down, among the s bands, which pull its lower mark down to −14.7 eV, and can pull its centre too, which comes out at −4.52 eV, so neither is given as a value.", "The remaining notes are on the crystal's structure and ground state.", "Learned potentials relaxed some other structures of this formula and put them higher, and DFT didn't calculate them, so one may still be lower."]}, "run_times": {"this_property": ["Our DFT code, r²SCAN+rVV10 single point with density of states (32 atoms, 3×3×3 k-mesh, 245-point k-mesh for the density of states): 63 s on 16 vCPUs (AMD EPYC)."]}}